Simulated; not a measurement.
{"fragment": "SiH2Cl2", "formula": "SiH2Cl2", "covered_by": "Me-amd*, 5 in the cell, or 3.2 a nm²", "abbreviations": {"Me-amd": "N,N'-dimethylacetamidinate, C4H9N2"}, "face": "CoSi(100)", "about": "Part of a network of reactions for the thermal atomic layer deposition of CoSi on itself. The slab was cut from the crystal at rev-vdW-DF2's lattice (a = 4.419 Å), and is 7.5 Å thick, with its lowest 50% of atoms held and Co and Si outermost. In rev-vdW-DF2 it had the lowest surface energy, by only 1 to 3%, of 29 endings of 6 low-index faces that aren't polar, each in its smallest cell, at chemical potentials midway between those of the film's equilibria with its two neighbouring solids. In rev-vdW-DF2's tests of this slab with Cl, CO and an adatom, a finer k-mesh than the energies' moved an energy of adsorption by up to 0.008 eV (0.5%), a wider cell (where the site was the same) by 0.005 eV (0.3%), and more held layers by 0.01 eV (0.7%), where the percentages are of those energies' mean size. The clean slab has no moment in rev-vdW-DF2, but r²SCAN+rVV10 has a magnetic state that is 20 meV an atom lower, which isn't used.", "method": "Plane-wave PAW DFT in our DFT code. rev-vdW-DF2 made the structures and vibrations, from starts that learned potentials proposed, and r²SCAN+rVV10, optB88-vdW and RPBE are single points on those structures. optB88-vdW is close kin to rev-vdW-DF2, so their agreement shows little. RPBE has no dispersion, so it binds large fragments too weakly, to the slab and to each other. A star marks what is adsorbed. Energies are electronic, with no zero-point energy unless they say so. PET-MAD ran with D3 dispersion. The slab is Co64Si64, with its lowest 64 atoms held, in a cell of 1.56 nm² by 27.5 Å, with a dipole correction. Its k-mesh is 2×2 shifted for structures and 2×2 shifted for energies, which are extrapolated from a Gaussian smearing of 0.2 eV. Each energy had a search for lower electronic states. rev-vdW-DF2's also tested for a magnet, and the other methods have spin only where it found one. In a bond or a structure the slab's atoms are marked (s) and the layer's (l), and z is from the slab's highest atom under the layer alone. Atoms count as bonded within 1.22 times the sum of their covalent radii plus 0.1 Å, and hollows of different stacking aren't told apart. Wavenumbers are with the slab held still, so by the reduced mass the stretch of a bond to one of its atoms is too low, by up to about half where that atom is much the lighter. The layer is held still too, so the stretch of a heavy atom's bond to one of its light atoms can be several times too low. The layer's copies are spectators, and whatever the equation names is added to them. Every structure has that same count, which stay whole on the slab but are arranged anew, and its energy is taken against the layer alone, as its own search arranged it, which needn't be the lowest way. What is added can squeeze the spectators into the rest of a small cell, which can cost more than on a wide face at this coverage. Only a metal atom that is added, bare or in a complex, may bond to spectators, and not if one of its ligands is their like. Any other bond to one counts as another species, and so as another step. Whether such a layer would form, or last at a process's temperature, isn't tested here.", "the_layer_alone_in_rev-vdW-DF2": {"copies_by_their_bonds": {"N to 1 Co; N to 1 Si": 5}}, "known_errors": ["Against 9 binding energies of H, O and small molecules on Ru, Rh and Ir, derived from measurements, the mean absolute error was 0.33 eV (29% of the mean size) in rev-vdW-DF2, 0.49 (43%) in r²SCAN+rVV10, 0.33 (29%) in optB88-vdW and 0.29 (25%) in RPBE. In rev-vdW-DF2, all of them were too strong. RPBE's error is mostly that of NH₃ and two alkanes, which it binds too weakly or not at all. In rev-vdW-DF2, 7 differences between them of over 0.2 eV (0.61 on average) were 25% off, and 100% had the right sign. So rev-vdW-DF2 missed our pass mark (0.2 eV and 25%, with differences under 50% off and 85% right in sign). Trends between faces are barely tested. No measured case had a halogen, a precursor or a large ligand, or was on Mo or a compound.", "That check is of clean faces. Among spectators only two values were checked, water's binding among O on Ru and CO's barrier to burning among O on Rh (with 0.44 of a layer, against the measured 0.5), and the mean absolute error was 0.18 eV (20% of the mean size) in rev-vdW-DF2, 0.33 (37%) in r²SCAN+rVV10, 0.18 (21%) in optB88-vdW and 0.27 (30%) in RPBE. These are too few for a pass.", "A lower arrangement may exist. A fragment that is no step's reactant has seldom had such a start.", "Of 161 random states and tops on covered faces, a search twice as long from another seed found one lower by over 0.1 eV for 29 (18%), by 1.12 eV at most, and only a higher one for 25. It found one for 1 of the 2 that had none.", "In 14 random cases with no spin in the narrower cells, VASP's r²SCAN+rVV10 gave the saddles' heights over their two ends within 0.008 eV of this program's on average (1.0% of their mean size), and 0.04 eV at worst."], "search": "The learned potential PET-MAD relaxed 56 starts, and then 32 changes to the lowest. The starts brought the free molecule down onto the layer or into a hole in it, or took its poses from the clean face, so a lower form may lie behind a barrier. Some were set aside, as it broke up (6 starts); two spectators came within bonding distance (2 starts); it bonded to a spectator (1 start). Another learned potential relaxed the lowest again. DFT relaxed 5 of the proposed structures.", "reaction": "SiH2Cl2(g) → SiH2Cl2*", "its_energy_eV": {"covered": {"rev-vdW-DF2": -0.44, "r²SCAN+rVV10": -0.48, "optB88-vdW": -0.59, "RPBE": 0.22, "range": "0.81 eV, 187% of their mean size (0.15 eV without RPBE)", "signs": "differ, but only by RPBE's"}, "clean": {"rev-vdW-DF2": -1.66, "r²SCAN+rVV10": -1.88, "optB88-vdW": -1.6, "RPBE": -0.72}}, "rise_from_the_clean_face_eV": {"rev-vdW-DF2": 1.22, "r²SCAN+rVV10": 1.4, "optB88-vdW": 1.01, "RPBE": 0.94, "range": "0.46 eV, 40% of their mean size (0.39 eV without RPBE)", "signs": "agree"}, "in_rev-vdW-DF2": {"bonded": "it lies clear of the slab", "bonded_on_the_clean_face": "Si to 1 Co; H to 1 Co; Cl to 1 Co", "bonds_to_the_slab_Å": "none, and the nearest contact is 3.61 Å", "own_bonds_Å": {"Cl1–Si2": 2.07, "Si2–H3": 1.48, "Si2–H4": 1.48, "Si2–Cl5": 2.07}, "bader_charge_e": -0.02, "bader_charges_e": {"Cl1": -0.75, "Si2": 2.73, "H3": -0.63, "H4": -0.62, "Cl5": -0.75}, "work_function_eV": {"the_layer_alone": 2.56, "with_it": 2.81}, "wavenumbers_cm-1": "25 35 41 44 63 88 180 489 536 573 691 832 909 2192 2225", "to_the_nearest_spectators_Å": ["Cl5–H(l) 2.95", "Si2–H(l) 2.99", "Cl5–H(l) 3.08"], "structure_Å": "Cl1 0.00 0.00 5.52; Si2 0.22 -1.90 4.74; H3 1.65 -2.27 4.79; H4 -0.36 -1.92 3.38; Cl5 -0.82 -3.21 5.95; H(l) -0.58 -4.69 3.41; H(l) 1.31 -0.12 2.59; H(l) -2.79 -3.09 3.59"}, "notes": ["Some of the clean face's values are from a cell of another width.", "SiH2Cl2* is bound differently on the clean face (Si to 1 Co; H to 1 Co; Cl to 1 Co), so the two faces' values are of unlike states."], "doubts": ["Some of these results are doubtful; see the notes after them."], "notes_on_the_results": {"doubts": ["On PET-MAD 6 of 56 starts of SiH2Cl2* broke up, so it may split where it reaches the slab, as most of those starts put it in a ready hole in the layer. Its state is only the lowest that stayed whole.", "In rev-vdW-DF2 1 of 3 starts of SiH2Cl2* on the clean face didn't stay as they were. The lowest of those became SiHCl2* + H*, 0.18 eV above the given state, which may be short-lived.", "On PET-MAD 21 of 112 starts of SiH2Cl2* on the clean face broke up, so it may split as it lands. Its state is only the lowest that stayed whole."]}, "run_times": ["a search for a fragment's layers with the learned potential PET-MAD (248 atoms): 10,028 s on 16 vCPUs (AMD EPYC).", "anneals by molecular dynamics, and relaxations with a learned potential, and not DFT (203 atoms): 44 s on one shared H100.", "relaxations with a learned potential, and not DFT, 2 runs (203 to 208 atoms): 2 to 3 s each on one shared H100.", "rev-vdW-DF2 relaxation of a slab in our DFT code, 9 runs (203 to 208 atoms): 279 to 1,850 s each on 16 vCPUs (AMD EPYC, Intel Xeon).", "rev-vdW-DF2 single point on a slab in our DFT code, with a search for lower electronic states, 4 runs (203 to 208 atoms): 127 to 2,764 s each on 16 vCPUs (AMD EPYC, Intel Xeon).", "a search for a fragment's poses with the learned potential PET-MAD (133 atoms): 1,184 s on 16 vCPUs (AMD EPYC).", "a search for a fragment's poses among spectators with the learned potential PET-MAD (208 atoms): 4,077 s on 16 vCPUs (Intel Xeon).", "r²SCAN+rVV10 single point on a slab in our DFT code, with a search for lower electronic states, 3 runs (203 to 208 atoms): 290 to 444 s each on 16 vCPUs (AMD EPYC, Intel Xeon).", "optB88-vdW single point on a slab in our DFT code, with a search for lower electronic states, 3 runs (203 to 208 atoms): 88 to 322 s each on 16 vCPUs (AMD EPYC, Intel Xeon).", "RPBE single point on a slab in our DFT code, with a search for lower electronic states, 3 runs (203 to 208 atoms): 58 to 82 s each on 16 vCPUs (AMD EPYC).", "rev-vdW-DF2 force constants of an adsorbate by finite differences in our DFT code (208 atoms): 1,440 s on 16 vCPUs (AMD EPYC).", "rev-vdW-DF2 relaxation with a molecule's height held in our DFT code, with the learned potential PET-MAD choosing the steps, 2 runs (208 atoms): 244 to 356 s each on 16 vCPUs (AMD EPYC, Intel Xeon)."]}